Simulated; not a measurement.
{"material": "Cmcm NiB(111) on Pbcn W₂C(111)", "family": "joints between two conductors", "design": {"substrate": "W2C", "film": "NiB", "fit": 1}, "method": "One abrupt interface between two stoichiometric slabs in vacuum, at 0 K, with the film strained to the substrate. Indices are on the axes of each space group's standard setting. Each crystal was relaxed beforehand in r²SCAN+rVV10 in VASP. The learned potential PET-MAD ranked its faces and endings, and with D3 chose the arrangement, and but for magnetic metals and some other magnets set the film's thinning and inner displacements and each slab's far face, which DFT holds as they are. r²SCAN+rVV10 in our DFT code (PAW, 480 eV, dipole correction) relaxed up to 6 Å on each side of the interface, and the same atoms of each slab alone, for up to three pairs of endings. The values are those of the pair with the highest work of separation less the cost of its two cuts, which is the potential's less what the bare slabs gain in DFT.", "check_against_measurements": {"summary": "The works were compared with published values for 30 pairs. The 6 pairs of solid elements, whose values rest on estimated surface energies, were 0.27 J/m² off (root mean square), but the 24 of a metal on a carbide, nitride or boride, mostly measured as liquid drops and then raised by 28% (the median by which the solid metals' calculated surface energies exceed their liquids' measured surface tensions), were 1.3 J/m² too high on average, and their differences hardly beat predicting none (1.15 against 1.26 J/m²). The work functions of 41 faces, nearly all of elements, were 0.31 eV off, and 0.11 eV too low on average. Works between other compounds, and the distance, are unchecked. About a fifth of the library was added after this comparison: most of its magnets, ordered alloys and semimetals, every crystal of over 24 atoms, and those with Pr, Nd or a noble gas.", "properties": {"work of separation": {"bar": "missed, with an error in a change of 1.18 J/m², against a bar of 0.45 and 1.44 for predicting no change", "least_change_taken_as_resolved": "1.45 J/m²"}, "contact potential": {"bar": "missed, with an error in a change of 0.41 eV, against a bar of 0.30 and 0.82 for predicting no change", "least_change_taken_as_resolved": "0.45 eV"}}}, "warnings": ["Nothing tests how far the two crystals would react in time, or whether this interface could be grown. Other faces, endings or oxygen contents can give very different values."], "caution": "Some of these results are doubtful; see the notes after them.", "substrate": {"formula": "W2C", "space_group": "Pbcn", "lattice_lengths_A": [4.705, 6.063, 5.194], "face": "(111)", "cells_in_the_ending": 1, "outer_planes_before_relaxing": "W₂, W₂ at 0.9 Å, WC₂ at 1.3 Å, WC₂ at 1.9 Å", "on_the_relaxed_bare_face": "each element's outermost atom lies at a depth of 0.0 Å for W and 0.8 Å for C", "bare_work_function_eV": 4.44}, "film": {"formula": "NiB", "space_group": "Cmcm", "lattice_lengths_A": [2.908, 7.304, 2.959], "face": "(111)", "cells_in_the_ending": 1, "outer_planes_before_relaxing": "NiB, NiB at 0.6 Å, NiB at 2.1 Å, NiB at 2.6 Å", "on_the_relaxed_bare_face": "each element's outermost atom lies at a depth of 0.0 Å for B and 0.2 Å for Ni", "note": "The lattice lengths are the unstrained crystal's, and the bare levels the strained film's.", "bare_work_function_eV": 5.36}, "fit": "6 cells of NiB(111) on 2 of W₂C(111), with [1-10] along [01-1], in 98.0 Å² and 240 atoms; the film is strained by +4.0% and −0.3% in the plane and −1.5% along its normal", "values": {"work_of_separation_J_per_m2": 4.11, "shortest_distance_across_A": 1.86, "contact_potential_eV": 0.92}, "standard_errors": {}, "definitions": {"work_of_separation_J_per_m2": "The energy to part the interface into two relaxed slabs, with the film still strained.", "shortest_distance_across_A": "The shortest distance between an atom of the substrate and one of the film.", "contact_potential_eV": "The film's work function less the substrate's, on the bare faces that join."}, "search": ["the learned potential PET-MAD, with D3's dispersion, relaxed 48 placings of 3 pairs of endings, and has a work of separation of 4.31 J/m² for this one", "W₂C ends, before relaxing and in one cell of its face, in W₂, W₂ at 0.9 Å, WC₂ at 1.3 Å, WC₂ at 1.9 Å", "NiB ends, before relaxing and in one cell of its face, in NiB, NiB at 0.6 Å, NiB at 2.1 Å, NiB at 2.6 Å"], "other_endings": ["in the same DFT with W₂C ending in W, W₂ at 0.7 Å, WC₂ at 1.1 Å, WC₂ at 1.7 Å (the cut goes through a plane of W₂, and leaves it partly filled, with W), which ranks 0.40 J/m² behind: contact potential +1.09 eV and work of separation 3.71 J/m², with a bare work function of 4.27 eV for W₂C and B–C nearest across (its joined cell's furthest atom, of B, moved 1.49 Å; less sure, for a rearranged joined cell and the start of a reaction or of mixing)", "in the same DFT with W₂C ending in W₂, WC₂ at 0.5 Å, WC₂ at 1.2 Å, W₂ at 1.6 Å, which ranks 1.05 J/m² behind: contact potential +1.03 eV and work of separation 3.05 J/m², with a bare work function of 4.33 eV for W₂C and B–C nearest across (its joined cell's furthest atom, of B, moved 0.54 Å)"], "bonding": "shortest distance across 1.86 Å (B–C, the film's atom first); contacts within 1.17 times their covalent radii and 0.7 Å of both atoms' shortest: B–C 1.0 per nm² at 1.86 Å, Ni–C 2.0 per nm² at 2.01–2.17 Å, B–W 27.5 per nm² at 2.16–2.78 Å, Ni–W 17.3 per nm² at 2.43–3.05 Å", "structure": {"cell_A": [[3.85, 6.994, 0.0], [-10.167, 6.994, 0.0], [0.0, 0.0, 35.84]], "symbols": "W W C C W W C C W W W W W W C C W W C C W W W W W W C C W W C C W W W W W W C C W W C C W W W W W W C C W W C C W W W W W W C C W W C C W W W W W W C C W W C C W W W W W W C C W W C C W W W W B Ni Ni B B Ni Ni B B Ni Ni B B Ni Ni B B Ni Ni B B Ni Ni B B Ni Ni B B Ni Ni B B Ni Ni B B Ni Ni B B Ni Ni B B Ni Ni B B Ni Ni B B Ni Ni B B Ni Ni B B Ni Ni B B Ni Ni B B Ni Ni B B Ni Ni B B Ni Ni B B Ni Ni B B Ni Ni B B Ni Ni B B Ni Ni B B Ni Ni B B Ni Ni B B Ni Ni B B Ni Ni B B Ni Ni B B Ni Ni B B Ni Ni B B Ni Ni B B Ni Ni B B Ni Ni B B Ni Ni B B Ni Ni B", "substrate_atoms": 96, "positions_from_the_learned_potential_A": [[-8.42, 10.13, 6.6], [-6.15, 8.17, 6.8], [0.43, 4.69, 6.67], [-8.22, 8.04, 6.52], [-0.05, 0.94, 7.18], [-0.97, 6.05, 7.33], [-4.68, 9.45, 7.35], [-6.22, 12.85, 7.33], [1.88, 5.85, 7.69], [-6.14, 10.85, 7.92], [-0.13, 3.54, 8.43], [-8.01, 8.66, 8.74], [-5.12, 8.38, 9.3], [-6.08, 13.44, 9.53], [-6.57, 9.84, 9.73], [2.0, 6.29, 9.73], [-0.09, 6.16, 9.93], [2.17, 4.26, 10.3], [-8.51, 7.63, 10.53], [0.09, 4.14, 10.49], [-5.16, 11.02, 10.73], [0.2, 2.1, 10.98], [-7.05, 8.77, 11.52], [2.12, 6.92, 11.76], [-1.97, 6.6, 12.29], [0.23, 4.7, 12.53], [-0.28, 1.06, 12.75], [-1.85, 4.55, 12.76], [-7.11, 11.43, 12.95], [-4.84, 9.5, 13.32], [1.65, 5.91, 13.53], [-6.94, 9.41, 13.53], [1.13, 2.26, 13.74], [-6.81, 7.35, 14.01], [-3.87, 6.97, 14.57], [-1.74, 5.18, 14.76], [1.14, 4.88, 15.27], [-6.72, 9.9, 15.58], [-0.26, 6.33, 15.82], [1.29, 2.85, 15.73], [-0.79, 2.6, 16.08], [-8.64, 7.83, 16.27], [-5.3, 11.01, 16.59], [-3.77, 7.63, 16.77], [-5.81, 7.37, 16.74], [-6.8, 12.49, 16.67], [-0.73, 5.07, 17.5], [1.7, 3.48, 17.69], [-1.41, 10.13, 6.6], [0.85, 8.17, 6.8], [-6.58, 4.69, 6.67], [-1.21, 8.04, 6.52], [-3.21, 7.93, 7.18], [-7.98, 6.05, 7.33], [-1.52, 2.45, 7.35], [-3.06, 5.86, 7.33], [-5.13, 5.85, 7.69], [-2.98, 3.86, 7.92], [-3.29, 10.54, 8.43], [-1.0, 8.66, 8.74], [-1.97, 1.38, 9.3], [-2.92, 6.45, 9.53], [-3.41, 2.84, 9.73], [-5.01, 6.29, 9.73], [-7.1, 6.16, 9.93], [-4.83, 4.26, 10.3], [-1.5, 7.63, 10.53], [-3.07, 11.13, 10.49], [-2.0, 4.03, 10.73], [-2.96, 9.09, 10.98], [-0.04, 8.77, 11.52], [-4.89, 6.92, 11.76], [-8.99, 6.61, 12.29], [-6.76, 4.69, 12.53], [-3.45, 8.03, 12.76], [-5.01, 11.54, 12.74], [-3.95, 4.42, 12.98], [-1.69, 2.53, 13.32], [-5.36, 5.89, 13.54], [0.07, 9.4, 13.54], [-2.02, 9.22, 13.71], [0.2, 7.35, 14.04], [3.07, 7.08, 14.57], [-4.84, 12.12, 14.73], [-5.83, 4.84, 15.31], [-3.61, 2.94, 15.58], [-7.32, 6.27, 15.79], [-1.88, 9.74, 15.67], [-3.97, 9.57, 15.95], [-1.71, 7.72, 16.37], [-2.24, 4.06, 16.55], [-0.55, 0.63, 16.77], [1.19, 7.5, 16.93], [-3.65, 5.52, 17.07], [-4.12, 12.34, 17.59], [-1.72, 10.29, 17.62], [-2.43, 8.16, 29.32], [-6.19, 5.7, 29.14], [-3.84, 6.61, 28.84], [-1.72, 6.59, 28.89], [-4.56, 8.1, 27.48], [-2.4, 8.07, 27.23], [-5.96, 6.65, 26.84], [-3.84, 6.58, 26.74], [-2.62, 6.95, 25.47], [-4.5, 8.09, 25.34], [-4.02, 5.45, 24.91], [-5.93, 6.59, 24.77], [-4.73, 6.95, 23.52], [-2.61, 6.93, 23.36], [-4.25, 8.97, 22.95], [-4.01, 5.46, 22.81], [-2.82, 5.84, 21.52], [-4.69, 6.98, 21.42], [-2.31, 7.83, 20.92], [-4.2, 8.88, 20.69], [-5.67, 5.61, 18.08], [-2.67, 5.57, 19.5], [-4.0, 7.74, 18.88], [-2.04, 8.33, 18.58], [-6.46, 9.32, 29.32], [-6.37, 13.86, 29.14], [-7.87, 7.77, 28.84], [-5.75, 7.75, 28.89], [-8.59, 9.26, 27.48], [-6.43, 9.23, 27.23], [0.17, 0.82, 26.84], [-7.87, 7.75, 26.74], [-6.65, 8.12, 25.47], [-8.53, 9.25, 25.34], [-8.05, 6.61, 24.91], [0.21, 0.76, 24.77], [-8.76, 8.12, 23.52], [-6.64, 8.1, 23.36], [-8.28, 10.13, 22.95], [-8.05, 6.58, 22.81], [-6.82, 7.04, 21.52], [-8.74, 8.0, 21.44], [-6.39, 9.0, 21.03], [-8.24, 10.18, 20.44], [-8.87, 6.47, 19.5], [-6.66, 6.99, 19.45], [-8.72, 8.45, 19.08], [-6.99, 8.81, 17.82], [-0.32, 3.5, 29.32], [-0.24, 8.03, 29.14], [-1.73, 1.94, 28.84], [0.38, 1.92, 28.89], [-2.45, 3.44, 27.48], [-0.29, 3.4, 27.23], [-0.01, 8.98, 26.84], [-1.73, 1.92, 26.74], [-0.51, 2.29, 25.47], [-2.39, 3.42, 25.34], [1.94, 7.78, 24.91], [0.03, 8.92, 24.77], [-2.62, 2.29, 23.52], [-0.5, 2.27, 23.36], [-2.13, 4.3, 22.97], [1.95, 7.75, 22.79], [-0.69, 1.08, 21.48], [-2.58, 2.23, 21.41], [-0.2, 3.04, 20.97], [-2.15, 4.22, 20.94], [0.97, 8.21, 19.33], [-0.93, 1.1, 19.39], [-2.43, 2.95, 18.22], [-0.27, 3.01, 18.68], [-4.35, 4.66, 29.32], [-4.27, 9.2, 29.14], [-1.91, 10.1, 28.84], [-3.65, 3.09, 28.89], [-6.48, 4.6, 27.48], [-4.32, 4.57, 27.23], [-4.04, 10.15, 26.84], [-1.91, 10.08, 26.74], [-4.54, 3.46, 25.47], [-6.42, 4.59, 25.34], [-2.09, 8.94, 24.91], [-4.0, 10.09, 24.77], [-2.8, 10.45, 23.52], [-4.53, 3.43, 23.36], [-6.17, 5.48, 22.98], [-2.09, 8.88, 22.81], [-0.85, 9.27, 21.62], [-2.77, 10.34, 21.52], [-4.31, 4.42, 21.08], [-6.06, 5.55, 20.94], [-3.0, 9.46, 19.46], [-0.6, 9.46, 19.69], [-2.73, 11.49, 19.48], [-4.34, 4.52, 19.01], [-8.38, 5.83, 29.32], [-8.3, 10.36, 29.14], [-5.94, 11.27, 28.84], [-3.83, 11.25, 28.89], [-6.66, 12.76, 27.48], [-4.5, 12.73, 27.23], [2.1, 4.32, 26.84], [-5.94, 11.24, 26.74], [-4.72, 11.62, 25.47], [-6.61, 12.75, 25.34], [-6.12, 10.11, 24.91], [2.13, 4.26, 24.77], [-6.83, 11.62, 23.52], [-4.71, 11.59, 23.36], [-6.35, 13.62, 22.96], [-6.13, 10.08, 22.81], [-4.91, 10.43, 21.52], [-6.81, 11.54, 21.48], [-4.39, 12.44, 21.08], [-6.32, 13.51, 20.79], [-6.98, 9.84, 19.26], [-4.97, 10.36, 19.52], [-6.83, 12.31, 19.18], [-9.68, 6.92, 18.04], [1.6, 6.99, 29.32], [-2.16, 4.53, 29.14], [0.19, 5.44, 28.84], [2.31, 5.42, 28.89], [-0.53, 6.93, 27.48], [1.64, 6.9, 27.23], [-1.93, 5.49, 26.84], [0.19, 5.42, 26.74], [1.41, 5.79, 25.47], [-0.47, 6.92, 25.34], [0.01, 4.28, 24.91], [-1.9, 5.42, 24.77], [-0.7, 5.79, 23.52], [1.42, 5.76, 23.36], [-0.18, 7.78, 22.97], [0.02, 4.25, 22.78], [1.25, 4.57, 21.52], [-0.71, 5.78, 21.43], [1.7, 6.66, 21.04], [-0.11, 7.75, 20.81], [-1.15, 4.28, 19.57], [0.79, 4.83, 19.63], [-0.62, 7.06, 18.98], [1.52, 5.63, 17.95]], "relaxed_positions_A": [[-8.42, 10.13, 6.6], [-6.15, 8.17, 6.8], [0.43, 4.69, 6.67], [-8.22, 8.04, 6.52], [-0.05, 0.94, 7.18], [-0.97, 6.05, 7.33], [-4.68, 9.45, 7.35], [-6.22, 12.85, 7.33], [1.88, 5.85, 7.69], [-6.14, 10.85, 7.92], [-0.13, 3.54, 8.43], [-8.01, 8.66, 8.74], [-5.12, 8.38, 9.3], [-6.08, 13.44, 9.53], [-6.57, 9.84, 9.73], [2.0, 6.29, 9.73], [-0.09, 6.16, 9.93], [2.17, 4.26, 10.3], [-8.51, 7.63, 10.53], [0.09, 4.14, 10.49], [-5.16, 11.02, 10.73], [0.2, 2.1, 10.98], [-7.05, 8.77, 11.52], [2.12, 6.92, 11.76], [-1.99, 6.61, 12.29], [0.22, 4.71, 12.53], [-0.29, 1.08, 12.75], [-1.86, 4.55, 12.77], [-7.11, 11.44, 12.94], [-4.84, 9.52, 13.32], [1.64, 5.93, 13.53], [-6.94, 9.42, 13.54], [1.14, 2.29, 13.72], [-6.84, 7.34, 14.05], [-3.88, 6.98, 14.58], [-1.74, 5.19, 14.78], [1.15, 4.89, 15.26], [-6.73, 9.91, 15.58], [-0.26, 6.34, 15.83], [1.28, 2.86, 15.72], [-0.81, 2.6, 16.05], [-8.66, 7.85, 16.28], [-5.32, 11.05, 16.61], [-3.77, 7.65, 16.77], [-5.82, 7.42, 16.81], [-6.82, 12.53, 16.69], [-0.72, 5.11, 17.52], [1.69, 3.54, 17.66], [-1.41, 10.13, 6.6], [0.85, 8.17, 6.8], [-6.58, 4.69, 6.67], [-1.21, 8.04, 6.52], [-3.21, 7.93, 7.18], [-7.98, 6.05, 7.33], [-1.52, 2.45, 7.35], [-3.06, 5.86, 7.33], [-5.13, 5.85, 7.69], [-2.98, 3.86, 7.92], [-3.29, 10.54, 8.43], [-1.0, 8.66, 8.74], [-1.97, 1.38, 9.3], [-2.92, 6.45, 9.53], [-3.41, 2.84, 9.73], [-5.01, 6.29, 9.73], [-7.1, 6.16, 9.93], [-4.83, 4.26, 10.3], [-1.5, 7.63, 10.53], [-3.07, 11.13, 10.49], [-2.0, 4.03, 10.73], [-2.96, 9.09, 10.98], [-0.04, 8.77, 11.52], [-4.89, 6.92, 11.76], [-9.0, 6.62, 12.3], [-6.78, 4.69, 12.54], [-3.46, 8.04, 12.76], [-5.03, 11.54, 12.73], [-3.95, 4.44, 12.96], [-1.7, 2.55, 13.35], [-5.37, 5.92, 13.54], [0.06, 9.41, 13.54], [-2.03, 9.23, 13.73], [0.16, 7.35, 14.06], [3.08, 7.08, 14.56], [-4.84, 12.14, 14.74], [-5.85, 4.87, 15.3], [-3.62, 2.97, 15.55], [-7.31, 6.29, 15.83], [-1.9, 9.77, 15.67], [-3.99, 9.6, 15.95], [-1.71, 7.77, 16.34], [-2.21, 4.08, 16.56], [-0.57, 0.66, 16.73], [1.18, 7.54, 16.96], [-3.65, 5.53, 17.1], [-4.12, 12.35, 17.62], [-1.7, 10.34, 17.62], [-2.46, 8.15, 29.37], [-6.23, 5.68, 29.19], [-3.87, 6.59, 28.89], [-1.76, 6.57, 28.94], [-4.6, 8.08, 27.53], [-2.43, 8.05, 27.28], [-6.0, 6.64, 26.89], [-3.88, 6.57, 26.79], [-2.65, 6.94, 25.52], [-4.54, 8.07, 25.39], [-4.06, 5.43, 24.96], [-5.97, 6.57, 24.82], [-4.77, 6.94, 23.57], [-2.65, 6.92, 23.41], [-4.28, 8.96, 22.99], [-4.06, 5.45, 22.85], [-2.85, 5.84, 21.56], [-4.73, 6.99, 21.46], [-2.34, 7.84, 20.96], [-4.23, 8.88, 20.69], [-5.6, 5.72, 18.25], [-2.65, 5.59, 19.53], [-4.07, 7.68, 18.92], [-2.07, 8.34, 18.56], [-6.5, 9.31, 29.37], [-6.41, 13.84, 29.19], [-7.9, 7.76, 28.89], [-5.79, 7.74, 28.94], [-8.63, 9.25, 27.53], [-6.46, 9.22, 27.28], [0.14, 0.81, 26.89], [-7.91, 7.73, 26.79], [-6.68, 8.1, 25.52], [-8.57, 9.24, 25.39], [-8.09, 6.6, 24.96], [0.17, 0.75, 24.82], [-8.8, 8.11, 23.57], [-6.68, 8.08, 23.41], [-8.3, 10.1, 22.98], [-8.08, 6.58, 22.85], [-6.86, 7.03, 21.57], [-8.76, 8.03, 21.47], [-6.4, 8.99, 21.05], [-8.31, 10.06, 20.68], [-8.88, 6.59, 19.57], [-6.72, 7.0, 19.5], [-8.72, 8.57, 19.13], [-6.99, 8.83, 17.95], [-0.36, 3.48, 29.37], [-0.28, 8.02, 29.19], [-1.77, 1.93, 28.89], [0.35, 1.91, 28.94], [-2.49, 3.42, 27.53], [-0.33, 3.39, 27.28], [-0.05, 8.97, 26.89], [-1.77, 1.9, 26.79], [-0.55, 2.28, 25.52], [-2.43, 3.41, 25.39], [1.9, 7.77, 24.96], [-0.01, 8.91, 24.82], [-2.66, 2.28, 23.57], [-0.54, 2.25, 23.41], [-2.17, 4.28, 23.01], [1.9, 7.74, 22.85], [-0.73, 1.08, 21.54], [-2.62, 2.26, 21.44], [-0.23, 3.04, 21.04], [-2.16, 4.23, 20.97], [0.95, 8.23, 19.35], [-0.95, 1.13, 19.45], [-2.4, 2.96, 18.22], [-0.25, 3.01, 18.75], [-4.39, 4.65, 29.37], [-4.31, 9.18, 29.19], [-1.95, 10.09, 28.89], [-3.69, 3.08, 28.94], [-6.52, 4.59, 27.53], [-4.36, 4.56, 27.28], [-4.08, 10.13, 26.89], [-1.95, 10.06, 26.79], [-4.58, 3.44, 25.52], [-6.46, 4.58, 25.39], [-2.13, 8.93, 24.96], [-4.04, 10.07, 24.82], [-2.84, 10.44, 23.57], [-4.57, 3.42, 23.41], [-6.2, 5.45, 23.01], [-2.14, 8.88, 22.85], [-0.89, 9.27, 21.66], [-2.81, 10.35, 21.54], [-4.3, 4.39, 21.12], [-6.09, 5.55, 20.98], [-3.05, 9.46, 19.44], [-0.63, 9.45, 19.71], [-2.72, 11.49, 19.49], [-4.31, 4.51, 19.05], [-8.42, 5.81, 29.37], [-8.34, 10.35, 29.19], [-5.98, 11.25, 28.89], [-3.87, 11.24, 28.94], [-6.7, 12.75, 27.53], [-4.54, 12.72, 27.28], [2.06, 4.31, 26.89], [-5.98, 11.23, 26.79], [-4.76, 11.6, 25.52], [-6.64, 12.74, 25.39], [-6.16, 10.1, 24.96], [2.1, 4.24, 24.82], [-6.87, 11.6, 23.57], [-4.75, 11.58, 23.41], [-6.38, 13.59, 22.99], [-6.17, 10.07, 22.85], [-4.94, 10.42, 21.56], [-6.85, 11.52, 21.48], [-4.43, 12.43, 21.1], [-6.37, 13.53, 20.84], [-7.05, 10.05, 19.36], [-5.0, 10.41, 19.55], [-6.74, 12.32, 19.19], [-9.64, 6.96, 18.07], [1.57, 6.98, 29.37], [-2.2, 4.52, 29.19], [0.16, 5.43, 28.89], [2.27, 5.41, 28.94], [-0.56, 6.92, 27.53], [1.6, 6.89, 27.28], [-1.97, 5.47, 26.89], [0.16, 5.4, 26.79], [1.38, 5.77, 25.52], [-0.51, 6.91, 25.39], [-0.02, 4.27, 24.96], [-1.93, 5.41, 24.82], [-0.74, 5.77, 23.57], [1.38, 5.75, 23.41], [-0.23, 7.78, 23.01], [-0.04, 4.24, 22.84], [1.19, 4.58, 21.6], [-0.72, 5.8, 21.45], [1.67, 6.65, 21.08], [-0.14, 7.76, 20.85], [-1.15, 4.26, 19.61], [0.83, 4.78, 19.68], [-0.63, 7.07, 19.01], [1.55, 5.71, 18.09]], "largest_force_eV_per_A": 0.079}, "notes_on_the_results": {"warnings": ["The joined cell has rearranged, moving an atom of B in NiB by 2.2 Å, and another search could end elsewhere.", "The crystals have begun to react or mix, and the values include that. These atoms have lost at least half of their shortest bonds to their own crystal, and are bonded to the other: 3 B of NiB (from B to W)."]}, "run_times": ["structure search with the learned potential PET-MAD and D3 (240 atoms): 877 s on 16 vCPUs (AMD EPYC).", "r²SCAN+rVV10 relaxation of a slab in our DFT code, 7 runs (96 to 240 atoms): 141 to 978 s each on 16 vCPUs (AMD EPYC, Intel Xeon).", "r²SCAN+rVV10 single point of a slab in our DFT code, 3 runs (240 atoms): 303 to 858 s each on 60 vCPUs (AMD EPYC, Intel Xeon).", "r²SCAN+rVV10 single point of a slab in our DFT code, 4 runs (96 to 144 atoms): 85 to 239 s each on 16 vCPUs (AMD EPYC, Intel Xeon)."]}